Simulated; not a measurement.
{"formula": "LaY2C6", "space_group": "C2/m", "property": "orbital make-up of the electronic states", "method": {"name": "r²SCAN, with Löwdin's projections of the states", "program": "our DFT code", "known_error": "In our tests on 61 crystals, our DFT code and VASP agreed within 0.05 eV on a centre and 1 point on a share nine times in ten, but another choice of orbitals often changes a share by 10 to 60% of itself, and typically moves a centre by 0.1 eV, or by 0.3 for an early metal's d and 0.7 for a metal's p."}, "notes": ["Our DFT code projects the states on free atoms' orbitals, made orthogonal by Löwdin's method, and our own script averages over energy, so counts and shares are approximate.", "A shell's centre is the mean energy of the middle 80% of its filled states, over all its element's atoms, and its marks are the means around their 10% and 90% points. Its count includes its share of the bonds, so a formally empty shell has one too.", "Energies are from the Fermi level, and states are counted down to −12 eV, or −17 for La 5d, Y 4d and C 2p. A shell may have gaps between its marks, so its centre is a mean and needn't be a level. Weight in a distant band can pull a mark far out, and the centre too.", "Densities of states are of both spins, and are converged to about 5%, except beside narrow peaks and in dips. Those at the Fermi level are averaged over about 0.1 eV, so beside a steep edge they take in its tail.", "The rest of the states lies in shells that aren't named, such as most elements' outer s, or in no orbital, as between the atoms. Most metals' empty p shells aren't projected on, so their neighbours' counts and shares take in part of that weight.", "The d shells of La and Y are wide enough to take in part of the neighbours' states, so their weight in the filled states and at the Fermi level can be too high.", "The f shell of La is empty in the free atom, so its count is mixed in from other states, and its weight in the filled states and at the Fermi level depends much on the projection."], "structure": {"cell": {"a": 7.408, "b": 3.746, "c": 9.799, "beta": 98.54}, "sites": [["La", "2a", 0, 0, 0], ["Y", "4i", 0.3326, 0, 0.3391], ["C", "4i", 0.0704, 0, 0.4685], ["C", "4i", 0.2649, 0, 0.8497], ["C", "4i", 0.4012, 0, 0.7814]], "relaxed_in": "r²SCAN", "starting_structure": "a calculated one from the Materials Project"}, "values": {"filled_shells": {"La 5d": {"electrons_per_atom": 1.8, "centre_eV": -3.8, "lower_mark_eV": -9.1, "upper_mark_eV": -0.4}, "La 4f": {"electrons_per_atom": 0.2, "centre_eV": -2.66, "lower_mark_eV": -6.0, "upper_mark_eV": -0.2}, "Y 4d": {"electrons_per_atom": 1.7, "centre_eV": -4.19, "lower_mark_eV": -9.9, "upper_mark_eV": -0.5}, "C 2p": {"electrons_per_atom": 3.0, "centre_eV": -4.86, "lower_mark_eV": -9.9, "upper_mark_eV": -2.7}}, "states_at_the_fermi_level_per_eV_per_atom": 0.28, "mean_states_per_eV_per_atom_in_ranges_from_the_fermi_level": {"−1.5 to 0 eV": 0.18, "−0.3 to 0 eV": 0.27, "0 to 0.3 eV": 0.29, "0 to 1.5 eV": 0.35}, "shares_at_the_fermi_level_percent": {"C 2p": 37, "Y 4d": 33, "La 5d": 21, "La 4f": 5, "the rest": 4}, "states_at_the_fermi_level_per_eV_per_atom_of_its_element": {"La 5d": 0.52, "La 4f": 0.13, "Y 4d": 0.41, "C 2p": 0.15}}, "ground_state": {"method": "r²SCAN", "program": "our DFT code", "energy_above_hull_meV_per_atom": 46, "magnetic_order": "none"}, "notes_on_the_results": {"notes": ["Within 1.5 eV of the Fermi level the density of states, per eV and atom and averaged over about 0.1 eV, is highest (0.47) at the upper end of that range. Within 1.5 eV of the Fermi level it is lowest (0.093) at the lower end of that range."]}, "run_times": {"this_property": ["Our DFT code, r²SCAN single point with density of states (9 atoms, 484 k-points, 2,800-point k-mesh for the density of states): 21 s on 16 vCPUs (AMD EPYC)."]}}